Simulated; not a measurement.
{"material": "amorphous Hf₆₃Al₁₉Zr₁₈ oxide", "family": "amorphous high-κ oxides", "design": {"base": "Hf", "second": "Zr", "second_percent": 18, "third": "Al", "third_percent": 19, "fourth": null, "fourth_percent": 0, "nitrogen": 0}, "nominal_atomic_percent": {"Al": 6.54, "Hf": 21.69, "O": 65.58, "Zr": 6.2}, "method": "One cell of this glass, which learned potentials quenched from the melt and DFT then relaxed. One cell's values scatter about the glass's. Springs kept the hot anions from pairing. So fast a quench leaves more disorder than a real glass has, and the composition may really crystallise or unmix. VASP then calculated the cells in r²SCAN+rVV10 at one k-point, without spin. A cell counts as relaxed if no force is over 0.15 eV/Å. A learned potential proposes how the ions follow a strain or a field, and directions in which it slides are pinned. That can leave one cell's modulus a fifth too high. The moduli are Voigt's averages, an upper bound. Neighbours are counted within 1.32 times the cation's usual distance to its three nearest anions, and their means are over the cations. The mean bond length averages each kind of bond's median. The formation energy is from the elements' crystals and molecules, whose runs had their own cutoff and k-meshes, with no correction. The electrons' responses are plain r²SCAN's. The spectrum is of independent electrons on a finer mesh, with the empty bands raised by HSE06's shift. Tauc's line is fitted where α is 30,000 to 200,000 per cm, and no gap is given where it ends well below the cells' lowest transitions. The index is at 633 nm, from ε∞ in a finite field, with that spectrum's dispersion.", "check_against_measurements": {"summary": "Against measurements on dense films and bulk glasses of oxides and oxynitrides, this method's mean error, and its root-mean-square error in a change, were: density 1% low and 5% (45 cases); Young's modulus 18% low and 21% (29 cases); index 1% high and 3% (34 cases); dielectric constant κ 3% low and 37% (76 cases); Tauc gap 13% low and 23% (31 cases, and 1 with no value). Over amorphous materials of all sorts, they were 1% high and 2% for 50 bond lengths, and 1% high and 13% for 53 coordination numbers. No formation energy or thermal conductivity was compared.", "properties": {"density": {"bar": "met", "least_change_taken_as_resolved": "12%"}, "Young's modulus": {"bar": "missed, with an error in a change of 21% (23% among films), against a bar of 11% and 64% for predicting no change", "least_change_taken_as_resolved": "26%"}, "refractive index": {"bar": "missed, with an error in a change of 4.1% among films, against a bar of 3.5% and 19% for predicting no change", "least_change_taken_as_resolved": "7%"}, "dielectric constant κ": {"bar": "missed, with an error in a change of 37% (45% among films), against a bar of 15% and 90% for predicting no change", "least_change_taken_as_resolved": "57%"}, "Tauc gap": {"bar": "missed, with an error in a change of 23%, against a bar of 9% and 39% for predicting no change", "least_change_taken_as_resolved": "26%"}, "mean bond length": {"bar": "missed, with an error in a change of 2.7% among films, against a bar of 2% and 22% for predicting no change", "least_change_taken_as_resolved": "4%"}, "mean coordination number": {"bar": "missed, with an error in a change of 13% (15% among films), against a bar of 10% and 69% for predicting no change", "least_change_taken_as_resolved": "17%"}}}, "atoms_in_the_cell": {"Al": 6, "Hf": 22, "O": 65, "Zr": 6}, "density_g_per_cm3": 7.986, "youngs_modulus_gpa": 142.276, "mean_coordination": 6.294, "mean_bond_length_angstrom": 2.078, "formation_energy_ev_per_atom": -3.632, "bulk_modulus_gpa": 128.616, "shear_modulus_gpa": 54.071, "failures": [], "structure_from_the_learned_potential": {"cubic_cell_side_angstrom": 10.584, "positions_angstrom": {"Al": [[3.042, 0.834, 1.452], [0.254, 1.331, 3.332], [8.357, 2.89, 2.29], [1.144, 7.69, 4.918], [9.12, 7.836, 0.797], [3.091, 0.755, 4.644]], "Hf": [[8.881, 5.459, 8.659], [8.684, 7.685, 5.691], [9.398, 2.77, 5.792], [1.609, 8.055, 1.493], [6.702, 3.116, 8.12], [5.779, 1.615, 5.394], [3.261, 9.505, 7.474], [8.621, 10.106, 3.192], [3.257, 2.259, 7.339], [3.503, 3.458, 10.265], [5.507, 0.055, 9.744], [0.347, 10.429, 5.956], [5.83, 1.435, 2.201], [3.757, 6.02, 6.938], [6.387, 4.685, 4.505], [3.763, 6.368, 3.473], [6.332, 7.899, 8.106], [9.28, 5.814, 3.101], [0.379, 3.838, 1.052], [1.171, 4.479, 8.224], [5.788, 9.003, 5.008], [8.465, 0.23, 8.141]], "O": [[5.66, 10.121, 1.156], [9.962, 1.272, 7.037], [5.994, 3.541, 6.207], [4.692, 3.132, 8.542], [4.97, 5.917, 5.249], [8.403, 3.642, 4.014], [0.436, 4.816, 2.843], [7.122, 9.507, 9.104], [5.651, 5.482, 2.766], [2.99, 4.57, 3.576], [2.97, 5.18, 8.889], [1.735, 9.892, 8.894], [10.066, 2.337, 2.05], [7.633, 8.497, 4.024], [3.832, 2.193, 5.39], [8.097, 9.139, 1.448], [1.587, 8.794, 6.28], [4.374, 0.608, 8.075], [3.506, 7.098, 1.483], [0.136, 6.273, 7.97], [7.239, 8.996, 6.484], [4.346, 10.34, 5.479], [7.838, 1.155, 2.275], [2.164, 4.475, 0.683], [4.823, 8.169, 6.663], [6.922, 1.437, 9.223], [0.571, 2.708, 4.5], [9.56, 0.802, 9.671], [5.908, 2.741, 3.785], [5.012, 8.143, 3.423], [7.885, 6.07, 4.695], [1.766, 7.165, 10.28], [3.86, 0.963, 2.987], [8.742, 6.87, 9.99], [10.333, 4.234, 9.682], [7.909, 6.738, 7.382], [9.487, 0.868, 4.536], [4.579, 8.863, 9.196], [2.432, 6.443, 5.377], [6.698, 3.145, 1.429], [7.793, 6.704, 1.871], [4.769, 4.882, 0.195], [9.759, 9.233, 7.454], [7.368, 1.435, 6.706], [8.85, 4.487, 1.493], [4.377, 1.615, 0.461], [2.321, 9.885, 1.056], [5.23, 6.24, 8.346], [10.492, 8.822, 10.572], [1.489, 0.312, 4.142], [0.217, 4.025, 6.515], [7.27, 4.491, 9.518], [10.125, 8.888, 4.744], [8.424, 3.863, 7.282], [10.289, 7.276, 2.033], [2.756, 7.5, 8.036], [2.077, 7.799, 3.423], [1.685, 1.852, 0.932], [6.457, 0.175, 4.058], [10.437, 6.385, 4.864], [10.398, 10.444, 2.177], [2.18, 0.655, 6.587], [2.716, 4.202, 6.628], [2.019, 2.696, 8.872], [5.916, 7.161, 0.156]], "Zr": [[0.768, 8.123, 8.709], [6.276, 8.195, 1.801], [0.433, 0.232, 0.204], [3.849, 6.732, 10.029], [1.404, 4.571, 4.726], [6.715, 5.147, 0.837]]}}, "structure_relaxed_by_dft": {"cubic_cell_side_angstrom": 10.568, "positions_angstrom": {"Al": [[3.063, 0.883, 1.446], [0.215, 1.307, 3.403], [8.374, 2.842, 2.26], [1.133, 7.683, 4.879], [9.146, 7.855, 0.825], [3.086, 0.751, 4.646]], "Hf": [[8.905, 5.478, 8.642], [8.658, 7.619, 5.696], [9.359, 2.765, 5.796], [1.603, 8.111, 1.481], [6.679, 3.164, 8.13], [5.784, 1.579, 5.394], [3.194, 9.447, 7.475], [8.56, 10.039, 3.297], [3.254, 2.244, 7.325], [3.447, 3.44, 10.25], [5.491, 0.062, 9.71], [0.344, 10.403, 6.002], [5.848, 1.401, 2.194], [3.734, 6.022, 6.913], [6.359, 4.652, 4.5], [3.737, 6.377, 3.448], [6.284, 7.895, 8.092], [9.269, 5.785, 3.076], [0.404, 3.844, 1.029], [1.174, 4.478, 8.179], [5.742, 8.938, 5.004], [8.461, 0.268, 8.163]], "O": [[5.672, 10.082, 1.141], [9.956, 1.292, 7.071], [5.982, 3.534, 6.206], [4.676, 3.118, 8.546], [4.964, 5.927, 5.207], [8.398, 3.592, 3.975], [0.43, 4.767, 2.839], [7.098, 9.51, 9.07], [5.676, 5.489, 2.742], [3.0, 4.556, 3.539], [2.97, 5.152, 8.856], [1.68, 9.788, 8.789], [10.105, 2.228, 1.958], [7.589, 8.375, 4.029], [3.841, 2.191, 5.382], [8.092, 9.118, 1.507], [1.623, 8.792, 6.178], [4.363, 0.589, 8.047], [3.524, 7.139, 1.458], [0.151, 6.258, 7.859], [7.194, 8.944, 6.465], [4.355, 10.327, 5.452], [7.853, 1.125, 2.309], [2.148, 4.567, 0.642], [4.765, 8.122, 6.641], [6.9, 1.466, 9.209], [0.538, 2.7, 4.488], [9.511, 0.83, 9.721], [5.916, 2.706, 3.783], [4.995, 8.12, 3.386], [7.891, 5.981, 4.697], [1.729, 7.156, 10.289], [3.873, 0.964, 2.987], [9.09, 7.049, 9.845], [10.327, 4.253, 9.653], [7.872, 6.73, 7.4], [9.448, 0.861, 4.599], [4.553, 8.834, 9.18], [2.425, 6.425, 5.315], [6.706, 3.096, 1.413], [7.84, 6.672, 1.744], [4.745, 4.855, 0.19], [9.711, 9.233, 7.458], [7.375, 1.462, 6.704], [8.861, 4.433, 1.477], [4.403, 1.614, 0.455], [2.258, 9.977, 1.044], [5.217, 6.206, 8.304], [10.525, 8.932, 0.137], [1.482, 0.315, 4.16], [0.213, 4.018, 6.484], [7.282, 4.566, 9.507], [10.059, 8.88, 4.769], [8.417, 3.888, 7.284], [10.304, 7.251, 2.047], [2.707, 7.449, 8.016], [2.079, 7.812, 3.395], [1.776, 1.985, 0.892], [6.499, 0.119, 4.081], [10.417, 6.383, 4.826], [10.358, 10.381, 2.322], [2.174, 0.666, 6.571], [2.705, 4.196, 6.594], [2.002, 2.691, 8.839], [5.943, 7.141, 0.087]], "Zr": [[0.62, 8.078, 8.812], [6.264, 8.15, 1.767], [0.316, 0.379, 0.431], [3.822, 6.71, 9.994], [1.409, 4.555, 4.715], [6.655, 5.086, 0.857]]}}, "run_times": ["melt and quench on the learned potential PET-MAD-S 1.6 (with VASP's single points, to correct its pressure), 6 runs (96 to 101 atoms): 7,478 to 9,270 s each on 4 vCPUs (AMD EPYC).", "r²SCAN+rVV10 relaxation in VASP, 6 runs (96 to 101 atoms): 342 to 1,353 s each on 16 vCPUs (AMD EPYC).", "r²SCAN response to a field in VASP, 4 runs (96 to 101 atoms): 1,187 to 2,734 s each on 16 vCPUs (AMD EPYC, Intel Xeon).", "r²SCAN+rVV10 force constants in VASP, 4 runs (96 to 101 atoms): 494 to 1,132 s each on 16 vCPUs (AMD EPYC).", "r²SCAN+rVV10 elastic constants in VASP, with no result: 1,095 s on 16 vCPUs (Intel Xeon).", "HSE06 levels in VASP, 4 runs (96 to 101 atoms): 276 to 328 s each on 16 vCPUs (AMD EPYC).", "r²SCAN optical spectrum in VASP, 4 runs (96 to 101 atoms): 586 to 698 s each on 16 vCPUs (AMD EPYC, Intel Xeon).", "r²SCAN+rVV10 elastic constants in VASP, 5 runs (96 to 101 atoms): 775 to 1,505 s each on 16 vCPUs (AMD EPYC, Intel Xeon)."]}